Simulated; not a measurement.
{"step": "Ru(Me-amd)2(CO)2* → Ru(Me-amd)(CO)2* + Me-amd*", "covered_by": "Ru*, 36 in the cell, or 22.3 a nm²", "abbreviations": {"Me-amd": "N,N'-dimethylacetamidinate, C4H9N2"}, "face": "RuAl(100)", "about": "Part of a network of reactions for the thermal atomic layer deposition of RuAl on itself. The slab was cut from the crystal at rev-vdW-DF2's lattice (a = 2.993 Å), and is 8.8 Å thick, with its lowest 57% of atoms held and Al outermost. In rev-vdW-DF2 it had the lowest surface energy of 8 endings of 5 low-index faces that aren't polar, each in its smallest cell, at chemical potentials midway between those of the film's equilibria with its two neighbouring solids. In rev-vdW-DF2's tests of this slab with Cl, CO and an adatom, a finer k-mesh than the energies' moved an energy of adsorption by up to 0.02 eV (0.9%), a wider cell (where the site was the same) by 0.02 eV (0.9%), and more held layers by 0.02 eV (1.2%), where the percentages are of those energies' mean size.", "method": "Plane-wave PAW DFT in our DFT code. rev-vdW-DF2 made the structures and vibrations, from starts that learned potentials proposed, and r²SCAN+rVV10, optB88-vdW and RPBE are single points on those structures. optB88-vdW is close kin to rev-vdW-DF2, so their agreement shows little. RPBE has no dispersion, so it binds large fragments too weakly, to the slab and to each other. A star marks what is adsorbed. Energies are electronic, with no zero-point energy unless they say so. PET-MAD ran with D3 dispersion. The slab is Al72Ru54, with its lowest 72 atoms held, in a cell of 1.61 nm² by 30 Å, with a dipole correction. Its k-mesh is 2×2 shifted for structures and 3×3 for energies, which are extrapolated from a Gaussian smearing of 0.2 eV. Each energy had a search for lower electronic states. rev-vdW-DF2's also tested for a magnet, and the other methods have spin only where it found one. In a bond or a structure the slab's atoms are marked (s) and the layer's (l), and z is from the slab's highest atom under the layer alone. Atoms count as bonded within 1.22 times the sum of their covalent radii plus 0.1 Å, and hollows of different stacking aren't told apart. Wavenumbers are with the slab held still, so by the reduced mass the stretch of a bond to one of its atoms is too low, by up to about half where that atom is much the lighter. The layer is held still too, so the stretch of a heavy atom's bond to one of its light atoms can be several times too low. The layer serves as the surface. Its atoms stay near their places in the lowest arrangement found in which all touch the slab, and none of the slab's moves by over about 1.8 Å. Each energy is taken against that layer alone. Whatever the equation names is added to the whole layer. Whether such a layer would form, or last at a process's temperature, isn't tested here. Each reactant and product is at its lowest found, in a cell of its own with the whole layer.", "the_layer_alone_in_rev-vdW-DF2": {"copies_by_their_bonds": {"Ru to 4 Al and 1 Ru": 18, "Ru to 1 Al": 10, "no bond to the slab": 8}, "contacts_of_bonding_length_between_copies": {"Ru–Ru": 124}}, "search": "The learned potential PET-MAD began 32 scans, and refined the lowest. DFT tried 3 of its lowest paths, and a lower one may exist. Moves between sites are taken to be faster than the step.", "known_errors": ["Against 15 barriers of small molecules on Ru, Rh, Ir and NiAl, derived from measurements (three are those of functionals that match molecular beams, one of them RPBE), the mean absolute error was 0.41 eV (46% of the mean size) in rev-vdW-DF2, 0.50 (55%) in r²SCAN+rVV10, 0.35 (39%) in optB88-vdW and 0.16 (18%) in RPBE. On average rev-vdW-DF2 put the 7 from the gas 0.56 eV (77%) too low, the 5 splittings on the surface 0.29 eV (31%) too low and the 3 recombinations 0.28 eV (22%) too high. In rev-vdW-DF2, 29 differences between them of over 0.2 eV (0.87 on average) were 58% off, and 86% had the right sign. So rev-vdW-DF2 missed our pass mark (0.2 eV and 25%, with differences under 50% off and 85% right in sign). RPBE met it. Trends between faces are barely tested. No measured case had a halogen, a precursor or a large ligand, or was on Mo or a silicide.", "In all 26 whole reactions that were checked against tabulated enthalpies (of metal halides, carbonyls and RuO₄), all four methods put the way from the gaseous precursor to the film too far uphill, by a mean 1.6 to 1.9 eV a molecule (47% to 57% of the mean size). Their spread doesn't show this error, and how it's shared among the steps is unknown.", "That check is of clean faces. Among spectators only two values were checked, water's binding among O on Ru and CO's barrier to burning among O on Rh (with 0.44 of a layer, against the measured 0.5), and the mean absolute error was 0.18 eV (20% of the mean size) in rev-vdW-DF2, 0.33 (37%) in r²SCAN+rVV10, 0.18 (21%) in optB88-vdW and 0.27 (30%) in RPBE. These are too few for a pass.", "A lower arrangement may exist. A fragment that is no step's reactant has seldom had such a start.", "Of 161 random states and tops on covered faces, a search twice as long from another seed found one lower by over 0.1 eV for 29 (18%), by 1.12 eV at most, and only a higher one for 25. It found one for 1 of the 2 that had none.", "In 14 random cases with no spin in the narrower cells, VASP's r²SCAN+rVV10 gave the saddles' heights over their two ends within 0.008 eV of this program's on average (1.0% of their mean size), and 0.04 eV at worst."], "outcome": "On the lowest proposed path DFT found no saddle, and its start relaxed straight to the products. The top is no stationary point: DFT relaxed it with its reacting coordinates held where PET-MAD's path was highest, and with springs on any other bond within the adsorbate that was about to part.", "top_above_the_reactants_eV": {"covered": {"rev-vdW-DF2": 0.05, "r²SCAN+rVV10": 0.18, "optB88-vdW": -0.05, "RPBE": -0.25, "range": "0.43 eV, 325% of their mean size (0.23 eV without RPBE)"}, "clean": {"rev-vdW-DF2": 1.0, "r²SCAN+rVV10": 1.0, "optB88-vdW": 0.98, "RPBE": 0.79}}, "top_above_the_free_molecule_eV": {"covered": {"rev-vdW-DF2": -6.67, "r²SCAN+rVV10": -6.74, "optB88-vdW": -6.59, "RPBE": -3.12, "range": "3.62 eV, 63% of their mean size (0.15 eV without RPBE)", "signs": "agree"}, "clean": {"rev-vdW-DF2": -1.19, "r²SCAN+rVV10": -1.24, "optB88-vdW": -1.45, "RPBE": 0.72}}, "rates": {"about": "By transition-state theory, at kT/h over the highest in free energy of the top and the two sides, with no tunnelling, diffusion or count of equivalent paths. Where two fragments meet, a constant is per site, and is to be multiplied by both coverages. The adsorbate's atoms vibrate harmonically on a rigid slab, with imaginary modes and those under 50 cm⁻¹ raised to that, which understates the entropy of what is loosely bound. They leave out the layer's own vibrations and the entropy of its arrangements. The products apart have no energy here, so no rise to them is counted.", "°C": [200, 300, 400], "forward": {"rev-vdW-DF2_zero_point_change_to_the_top_eV": -0.01, "rev-vdW-DF2_prefactor_over_the_top_at_300_°C_per_s": "2.4e+13", "log10_rate_constant_per_s": {"rev-vdW-DF2": [12.9, 13.0, 13.1], "r²SCAN+rVV10": [11.5, 11.8, 12.1], "optB88-vdW": [13.0, 13.1, 13.1], "RPBE": [13.0, 13.1, 13.1], "range": [1.5, 1.3, 1.0], "range_without_RPBE": [1.5, 1.3, 1.0]}}, "from_the_gas": {"about": "Of an ideal gas that is trapped at every collision, and then either leaves or takes this step, on 15 sites a nm².", "collisions_per_site_and_s_at_10_Pa": [4500.0, 4100.0, 3700.0], "log10_chance_per_collision": {"rev-vdW-DF2": [0.0, 0.0, 0.0], "r²SCAN+rVV10": [0.0, 0.0, 0.0], "optB88-vdW": [0.0, 0.0, 0.0], "RPBE": [0.0, 0.0, 0.0], "range": [0.0, 0.0, 0.0], "range_without_RPBE": [0.0, 0.0, 0.0]}}}, "in_rev-vdW-DF2": {"apart": {"Ru(Me-amd)2(CO)2*": "Ru to 4 Ru; N to 1 Ru (×2); N to 2 Ru (×2); C to 1 Ru (×2)"}, "along_the_path": {"top": {"eV_against_the_top_on_the_structures_mesh": 0.0, "parting_Ru1–N6_Å": 2.68, "bonded": "Ru to 2 Ru; N to 1 Ru (×4); C to 1 Ru (×2); O to 1 Ru"}, "after": {"eV_against_the_top_on_the_structures_mesh": -0.31, "parting_Ru1–N6_Å": 3.95, "bonded": "Ru to 3 Ru; N to 1 Ru (×4); C to 1 Ru (×2); O to 1 Ru"}}, "at_the_top": {"bonds_to_the_slab_Å": {"Ru1–Ru(l)": [2.64, 2.98], "N6–Ru(l)": [2.11], "N12–Ru(l)": [2.01], "N21–Ru(l)": [2.07], "C22–Ru(l)": [2.13], "N27–Ru(l)": [2.14], "C32–Ru(l)": [2.11], "O33–Ru(l)": [2.13]}, "own_bonds_Å": {"C2–N6": 1.48, "N6–C7": 1.36, "C7–C8": 1.5, "C7–N12": 1.33, "N12–C13": 1.47, "Ru1–N21": 2.18, "C17–N21": 1.47, "N21–C22": 1.46, "C22–C23": 1.51, "Ru1–N27": 2.09, "C22–N27": 1.48, "N27–C28": 1.47, "Ru1–C32": 1.91, "C32–O33": 1.24, "Ru1–C34": 1.86, "C34–O35": 1.17}, "bader_charge_e": -1.08, "bader_charges_e": {"Ru1": 0.82, "C2": 0.3, "N6": -1.06, "C7": 0.98, "C8": 0.02, "N12": -1.1, "C13": 0.31, "C17": 0.32, "N21": -0.99, "C22": 0.46, "C23": 0.01, "N27": -0.92, "C28": 0.3, "C32": 0.53, "O33": -1.1, "C34": 0.81, "O35": -1.14}, "work_function_eV": {"the_layer_alone": 5.03, "with_it": 4.18}, "moment_of_the_cell_μB": {"the_layer_alone": 4.89, "with_it": 1.68}, "wavenumbers_cm-1": "18 53 57 69 84 91 96 107 111 122 141 152 162 174 199 207 208 227 250 250 256 264 271 287 300 307 319 338 352 360 384 412 435 440 475 491 496 516 521 527 532 549 586 621 645 728 807 823 945 997 1001 1005 1007 1069 1071 1075 1076 1081 1086 1098 1113 1123 1132 1139 1194 1328 1342 1351 1373 1381 1384 1395 1406 1408 1410 1418 1422 1424 1426 1431 1437 1439 1443 1453 1465 1471 1892 2892 2895 2898 2909 2911 2941 2953 2965 2969 2975 2989 2996 2996 3015 3027 3031 3039 3088", "structure_Å": "Ru1 0.00 0.00 5.40; C2 0.81 -3.22 6.02; H3 0.32 -2.83 6.92; H4 1.48 -4.05 6.28; H5 0.02 -3.62 5.37; N6 1.55 -2.18 5.26; C7 2.61 -1.61 5.90; C8 2.82 -1.82 7.37; H9 3.55 -2.64 7.53; H10 1.90 -2.08 7.89; H11 3.24 -0.92 7.84; N12 3.50 -0.92 5.20; C13 4.67 -0.35 5.88; H14 5.28 -1.14 6.35; H15 4.38 0.39 6.65; H16 5.30 0.16 5.13; C17 2.11 2.49 5.83; H18 2.38 3.50 5.46; H19 2.99 1.84 5.70; H20 1.87 2.54 6.91; N21 0.99 1.92 5.08; C22 -0.27 2.65 5.04; C23 -0.42 3.79 6.03; H24 0.35 4.56 5.85; H25 -0.32 3.44 7.08; H26 -1.39 4.28 5.91; N27 -1.31 1.60 5.08; C28 -2.41 1.76 6.05; H29 -3.00 2.66 5.82; H30 -2.03 1.83 7.08; H31 -3.06 0.88 5.98; C32 -1.24 -1.33 4.83; O33 -2.13 -2.16 5.04; C34 -0.10 -0.09 7.26; O35 -0.20 -0.26 8.41; Ru(l) 1.47 1.30 3.16; Ru(l) -0.51 -0.77 2.93; Ru(l) 1.55 -2.58 3.19; Ru(l) 3.50 -0.72 3.20; Ru(l) -0.33 3.37 3.04; Ru(l) -2.19 1.48 3.14; Ru(l) -2.34 -2.85 3.04"}}, "notes": ["Ru(Me-amd)2(CO)2* is bound differently on the clean face (Ru to 1 Al; N to 1 Al; O to 1 Al (×2); C to 1 Al), so the two faces' values are of unlike states.", "On the clean face, the saddle's mode hardly changes the reacting Ru–N distance, so it's mainly another motion, such as a turn, a slide or an approach to the slab.", "The two faces' tops are bound in unlike ways, so their difference includes a change of path.", "Where a top lies below the reactants or the products, the barrier is only the rise to the higher of those."], "doubts": ["Some of these results are doubtful; see the notes after them."], "notes_on_the_results": {"doubts": ["Ru(Me-amd)2(CO)2* has a moment in r²SCAN+rVV10 that differs from rev-vdW-DF2's by over 2 μB, so that energy may include the slab's own magnetism.", "In rev-vdW-DF2 1 of 5 starts of Ru(Me-amd)2(CO)2* didn't stay as they were. The lowest of those became Ru(Me-amd)(CO)2* + Me-amd*, 0.25 eV below the given state, which may be short-lived.", "The top moves distant atoms of the slab or the layer by up to 0.42 Å, so its energy may include a change of the face itself.", "The top has a moment in r²SCAN+rVV10 that differs from rev-vdW-DF2's by over 2 μB, so that energy may include the slab's own magnetism.", "The layer alone has a moment in r²SCAN+rVV10 and RPBE that differs from rev-vdW-DF2's by over 2 μB, so that energy may include the slab's own magnetism.", "Another path has a saddle in rev-vdW-DF2, at +0.29 eV from this top."]}, "run_times": ["a search for a fragment's layers with the learned potential PET-MAD (164 atoms): 3,886 s on 16 vCPUs (AMD EPYC).", "anneals by molecular dynamics, and relaxations with a learned potential, and not DFT (162 atoms): 92 s on one shared H100.", "relaxations with a learned potential, and not DFT (162 atoms): 1 s on one shared H100.", "rev-vdW-DF2 relaxation of a slab in our DFT code, 4 runs (162 atoms): 983 to 1,100 s each on 16 vCPUs (AMD EPYC, Intel Xeon).", "rev-vdW-DF2 single point on a slab in our DFT code, with a search for lower electronic states, 3 runs (162 to 197 atoms): 900 to 6,547 s each on 32 vCPUs (AMD EPYC, Intel Xeon).", "a search for a fragment's poses with the learned potential PET-MAD (197 atoms): 2,794 s on 16 vCPUs (AMD EPYC).", "a search for a step's saddles with the learned potential PET-MAD (197 atoms): 3,610 s on 16 vCPUs (AMD EPYC).", "rev-vdW-DF2 search for a saddle and its ends in our DFT code, with the learned potential PET-MAD choosing the steps (197 atoms): 9,059 s on 16 vCPUs (AMD EPYC).", "r²SCAN+rVV10 single point on a slab in our DFT code, with a search for lower electronic states, 2 runs (162 to 197 atoms): 793 to 815 s each on 32 vCPUs (AMD EPYC).", "optB88-vdW single point on a slab in our DFT code, with a search for lower electronic states, 2 runs (162 to 197 atoms): 394 to 436 s each on 32 vCPUs (AMD EPYC).", "RPBE single point on a slab in our DFT code, with a search for lower electronic states, 2 runs (162 to 197 atoms): 288 to 373 s each on 32 vCPUs (AMD EPYC).", "rev-vdW-DF2 single point on a slab in our DFT code, with a search for lower electronic states (162 atoms): 804 s on 16 vCPUs (Intel Xeon).", "rev-vdW-DF2 force constants of an adsorbate by finite differences in our DFT code, 6 runs (197 atoms): 3,583 to 6,084 s each on 16 vCPUs (AMD EPYC, Intel Xeon)."]}